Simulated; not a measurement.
{"property": "XPS core-level shifts at a defect", "host": "bixbyite Y₂O₃", "formula": "Y2O3", "space_group": "Ia-3", "defect": "Al on a site of Y next to an interstitial H", "symbol": "Al_Y–H_i(+1)", "charge": 1, "series": ["Core-level shifts of Al in bixbyite Y₂O₃", "Core-level shifts of the host's atoms around a guest on a site of Y next to an interstitial H in bixbyite Y₂O₃"], "method": "Every value is calculated by DFT, and not measured, in the plane-wave PAW program VASP 6.6.1. The cell has 160 sites, on a lattice from r²SCAN in our DFT code, with one mean-value k-point, a cutoff of 410 eV and the PAW files Al_GW, H, O and Y_sv. The start is the lowest state of this charge in an earlier search of many sites, shapes and spins, in r²SCAN and HSE06. Its relaxation is in the meta-GGA r²SCAN, as a closed shell. That state's bonds, charges and core levels are used to choose at most three atoms, within 5.5 Å of the defect. On that structure, r²SCAN, the screened hybrid HSE06 and the GGA PBEsol give each one's binding energy as the difference of two total energies (ΔSCF), without and with a whole core hole. Its electron leaves the cell, the valence electrons relax, and the atoms and the other core electrons are held. The hole has no spin, and there is no spin–orbit coupling. Such an energy holds a constant of the PAW file, so only its shift is given, from a reference in the same supercell. Our own code aligns each cell with the perfect one by its far atoms' core levels, and takes out the potential of a charged defect's images, as Kumagai and Oba's point charges (Phys. Rev. B 89, 195205) in the crystal's calculated static permittivity. Bader charges are from critic2, with the smooth valence density summed in the whole density's basins, so they can differ from all-electron ones. The warm-ups start from neutral atoms' density, which in a charged cell draws a harmless warning from VASP's mixer (BRMIX).", "definitions": "A positive shift is to a higher binding energy. It's that between two peaks of one sample, with one Fermi level, in the limit of few defects. A defect that moves the Fermi level also moves all the peaks together, which isn't counted. A charged defect's own potential is counted, with no screening by free carriers or by a nearby defect of the other sign. The initial-state part is from the Kohn–Sham core level in the ground state, and the screening part is the rest, which is negative where the electrons screen the hole better than at the reference. The final state is the one that an SCF with a closed shell reached, and there are no satellites, widths or intensities. Few atoms lie beside a dilute defect, so a shift doesn't show that its peak could be seen. A small v is a vacancy.", "lab_check": "This method missed its lab check, whose mark was a mean miss of 25%. On 36 shifts of a host's atom with one or two known bonds changed, r²SCAN's mean miss was 0.63 eV, or 56% of the measured shifts' mean size (59% in HSE06 and 52% in PBEsol). Of the 34 that were measured at 0.3 eV or more, it gave 33 the right sign and 1 almost no shift, but it gave the smaller shift of Si–H in silicon the wrong sign. All are lines of O, C, Si, Ge or As, so no metal's line was checked, and none was measured at a lone defect in a bulk crystal. They are of the same bond at a surface, at an interface or in a film, where its strain, screening and charge differ. Our shift was too large in 13 of the 14 where our defect was charged (mostly O–H), and too small in 15 of the 22 where it was neutral. On 6 shifts between two forms of a guest, mostly in heavily doped or implanted samples, r²SCAN's mean miss was 2.55 eV (89%), with every sign right. Most of that miss is from two shifts in SiO₂ between forms of opposite charge, which it made about 2.5 times too large.", "known_error": "In our tests in r²SCAN, a cell about twice as large moved 35 shifts at 16 charged defects by a mean 0.02 eV (1.5% of their mean size) and at most 0.08, and 12 shifts at 6 neutral ones by a mean 0.04 eV (6%) and at most 0.15, at a deep defect in silicon. A cutoff of 600 eV with harder PAW files for the light elements moved 20 shifts by a mean 0.01 eV (0.7%). Like atoms' core levels in the perfect cells differ by up to 0.04 eV, and mostly by under 0.01, so a shift of under 0.1 eV means little. Searching 61 defects again, with three times the random moves, found a lower state at 7 of their 183 stable charges (4%).", "notes": ["H has no core level.", "In our tests on a few gas molecules, the frozen core of this PAW file for Al put two Al 2p shifts a mean 0.15 eV (12%) off all-electron ΔSCF's in PySCF."], "lines": [{"line": "Al 2p", "atom": "Al1", "which": "the defect's own Al", "neighbours_in_r²SCAN": "4 O at 1.82 to 1.84 Å", "Bader_charge_in_r²SCAN_e": 2.47, "against": "the line of Al_Y(0) in the same crystal", "shift_eV": {"r²SCAN": 0.32, "HSE06": 0.34, "PBEsol": 0.29}, "agreement_between_methods": "The three methods agree on the sign. They span 0.05 eV, or 16% of their mean size.", "parts_in_r²SCAN_eV": {"initial_state": 0.32, "screening": 0.0}, "alignment_and_images_included_in_r²SCAN_eV": 0.24, "reference_sites_in_r²SCAN": [{"neighbours": "4 O at 1.85 to 1.89 Å", "Bader_charge_e": 2.48}]}, {"line": "O 1s", "atom": "O3", "which": "an O that is bonded to H, and is on or near a site of its own, 1.0 Å from the nearest part of the defect", "neighbours_in_r²SCAN": "1 H at 0.99 Å, 3 Y at 2.34 to 2.46 Å, 1 Al at 2.79 Å and 1 O at 2.79 Å", "Bader_charge_in_r²SCAN_e": -1.45, "against": "the line of O in the perfect crystal", "shift_eV": {"r²SCAN": 2.14, "HSE06": 2.17, "PBEsol": 1.95}, "agreement_between_methods": "The three methods agree on the sign. They span 0.22 eV, or 11% of their mean size.", "parts_in_r²SCAN_eV": {"initial_state": 1.44, "screening": 0.7}, "alignment_and_images_included_in_r²SCAN_eV": 0.22, "reference_sites_in_r²SCAN": [{"neighbours": "4 Y at 2.25 to 2.33 Å", "Bader_charge_e": -1.47}]}, {"line": "Y 3d", "atom": "Y18", "which": "of the Y at and around the defect, the one with the largest initial-state shift, which is on or near a site of its own, 4.0 Å from the nearest part of the defect", "neighbours_in_r²SCAN": "6 O at 2.22 to 2.46 Å", "Bader_charge_in_r²SCAN_e": 2.21, "against": "the line of Y on the same kind of site in the perfect crystal", "shift_eV": {"r²SCAN": 0.56, "HSE06": 0.58, "PBEsol": 0.53}, "shift_from_the_mean_line_of_all_its_sites_eV": {"r²SCAN": 0.53, "HSE06": 0.55, "PBEsol": 0.51}, "agreement_between_methods": "The three methods agree on the sign. They span 0.05 eV, or 9% of their mean size.", "parts_in_r²SCAN_eV": {"initial_state": 0.57, "screening": -0.01}, "alignment_and_images_included_in_r²SCAN_eV": 0.2, "reference_sites_in_r²SCAN": [{"share": 0.25, "neighbours": "6 O at 2.28 Å", "Bader_charge_e": 2.21, "shift_from_the_mean_eV": 0.08}, {"is_this_atom's": true, "share": 0.75, "neighbours": "6 O at 2.25 to 2.33 Å", "Bader_charge_e": 2.2, "shift_from_the_mean_eV": -0.03}]}], "structure_in_r²SCAN": {"shape": "One Al lies 0.59 Å from a 6-fold site of Y, with 4 O at 1.82 to 1.84 Å and 1 H at 2.23 Å. One H lies between the sites, with 1 O at 0.99 Å. Those two atoms are 2.23 Å apart. The site of Y that holds Al is of kind 2 of 2, which has 6 O at 2.25 to 2.33 Å in the perfect crystal.", "largest_force_eV_per_Å": 0.03, "triplet_above_the_closed_shell_at_this_structure_and_k_point_eV": 4.81, "nearest_and_most_shifted_atoms": {"columns": "atom, x, y and z (Å from the defect's middle), Bader charge (e), and initial-state shift (eV; Al 2p, O 1s and Y 3d) from its own site in the perfect crystal, or for one of the defect's own atoms from its reference", "rows": ["Al1 -0.993 0.361 -0.359 +2.47 +0.32", "H2 0.994 -0.361 0.359 +0.63 –", "O3 0.943 -1.023 1.089 -1.45 +1.44", "O4 -2.013 1.513 -1.333 -1.55 +0.59", "O5 0.662 0.857 -0.953 -1.56 +0.81", "O6 -1.426 1.147 1.250 -1.57 +0.48", "O7 -1.458 -1.139 -1.326 -1.57 +0.46", "Y8 2.319 -2.756 0.343 +2.20 +0.29", "Y9 2.318 -0.034 2.738 +2.21 +0.29", "O10 -2.147 -1.712 1.453 -1.43 -0.28", "O11 3.283 -1.530 -1.254 -1.46 +0.28", "O12 3.278 1.447 1.299 -1.47 +0.27", "Y13 -0.414 2.324 -2.713 +2.19 +0.37", "Y14 -3.082 -0.021 -2.674 +2.21 +0.39", "Y15 -3.081 2.633 0.331 +2.19 +0.30", "O16 3.760 -1.427 1.625 -1.47 +0.23", "Y17 2.218 2.607 -0.307 +2.21 +0.42", "Y18 -0.380 2.907 2.618 +2.21 +0.57", "Y19 -0.390 -2.975 -2.594 +2.21 +0.55"]}, "references": {"Al_Y(0)": "One Al lies on a 6-fold site of Y, with 4 O at 1.85 to 1.89 Å. The site of Y that holds Al is of kind 2 of 2, which has 6 O at 2.25 to 2.33 Å in the perfect crystal."}, "primitive_cell_Å": ["5.3045 5.3045 5.3045", "5.3045 -5.3045 -5.3045", "-5.3045 5.3045 -5.3045"], "supercell_matrix": [[-1, 1, 0], [0, -1, 1], [1, 2, 1]], "nearest_image_Å": 15}, "run_times": ["r²SCAN relaxation in VASP, with core levels and a triplet's single point, 2 runs (160 to 161 atoms): 1,263 to 2,182 s each on 16 vCPUs (AMD EPYC, Intel Xeon).", "r²SCAN relaxation of the perfect cell in VASP, with core levels and Bader charges (160 atoms): 566 s on 16 vCPUs (AMD EPYC).", "r²SCAN single point in VASP, and its Bader charges in critic2, 3 runs (160 to 161 atoms): 369 to 779 s each on 16 vCPUs (AMD EPYC).", "r²SCAN single points without a core hole and with each, in VASP, from a semilocal warm-up, 4 runs (160 to 161 atoms): 532 to 3,636 s each on 16 vCPUs (AMD EPYC, Intel Xeon).", "HSE06 single point without a core hole, in VASP, from a semilocal warm-up, 3 runs (160 to 161 atoms): 3,844 to 4,765 s each on 16 vCPUs (AMD EPYC).", "HSE06 single point with a core hole, in VASP, from a semilocal warm-up, 7 runs (160 to 161 atoms): 2,608 to 4,084 s each on 16 vCPUs (AMD EPYC, Intel Xeon).", "PBEsol single points without a core hole and with each, in VASP, from a semilocal warm-up, 4 runs (160 to 161 atoms): 437 to 1,568 s each on 16 vCPUs (AMD EPYC, Intel Xeon).", "PBEsol single point without a core hole, in VASP, from a semilocal warm-up (160 atoms): 256 s on 16 vCPUs (AMD EPYC)."]}